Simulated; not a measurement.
{"formula": "La2Ru3RhSi4", "space_group": "P-4m2", "property": "electric field gradients and quadrupole couplings", "method": {"name": "r²SCAN", "program": "dft", "known_error": "In our tests on 74 crystals, 83 quadrupole couplings of various elements lay typically 10% from the measured ones, and within 25% four times in five, though small ones can be far off."}, "notes": ["The gradients are for atoms at rest. Vzz is the tensor's principal value of largest size. A coupling is the size of eQVzz/h, for the isotope's tabulated quadrupole moment Q (Stone, IAEA, INDC(NDS)-0833, 2021). A site's number counts its element's sites in the structure's order."], "values": {"sites": {"La": {"Vzz_1e21_V_per_m2": -16.2, "asymmetry": 0.07, "Vzz_axis": "along c (towards a neighbouring Si)", "isotope": "139La", "quadrupole_coupling_size_MHz": 80.6, "highest_NQR_line_MHz": 17.3}, "Ru1": {"Vzz_1e21_V_per_m2": 6.57, "asymmetry": 0.0, "isotope": "101Ru", "quadrupole_coupling_size_MHz": 73.0, "highest_NQR_line_MHz": 21.9}, "Ru2": {"Vzz_1e21_V_per_m2": 6.61, "asymmetry": 0.0, "isotope": "101Ru", "quadrupole_coupling_size_MHz": 73.5, "highest_NQR_line_MHz": 22.1}, "Ru3": {"Vzz_1e21_V_per_m2": null}, "Rh": {"Vzz_1e21_V_per_m2": 0.76, "asymmetry": 0.0}, "Si1": {"Vzz_1e21_V_per_m2": 2.26, "asymmetry": 0.57}, "Si2": {"Vzz_1e21_V_per_m2": 3.39, "asymmetry": 0.02}}}, "structure": {"cell": {"a": 4.202, "c": 10.098}, "sites": [["La", "2g", 0, 0.5, 0.2462], ["Ru", "1a", 0, 0, 0], ["Ru", "1b", 0.5, 0.5, 0], ["Ru", "1c", 0.5, 0.5, 0.5], ["Rh", "1d", 0, 0, 0.5], ["Si", "2g", 0, 0.5, 0.6134], ["Si", "2g", 0, 0.5, 0.8912]], "relaxed_in": "r²SCAN", "starting_structure": "a guess, made by putting other elements into another crystal's structure, and relaxing or resizing it with learned potentials"}, "ground_state": {"method": "r²SCAN", "program": "dft", "energy_above_hull_meV_per_atom": 0, "magnetic_order": "none"}, "notes_on_the_results": {"notes": ["In 10²¹ V/m², Vzz comes out as −0.33 (asymmetry 0.00) at Ru3. That isn't given as a value, since it changes much with the k-points.", "At Ru1, Ru2, Rh, Si1 and Si2, a coarser mesh of k-points may change the gradient by up to a quarter, or by 0.04 × 10²¹ V/m² where it is small."]}, "run_times": {"this_property": ["r²SCAN single point with electric field gradients (10 atoms, 2,250 k-points): 34 s on 16 vCPUs (AMD EPYC).", "r²SCAN single point with electric field gradients (10 atoms, 1,024 k-points): 42 s on 4 vCPUs (AMD EPYC).", "Together these used 12 vCPU-minutes."]}}